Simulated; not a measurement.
{"formula": "KAsOF4", "space_group": "P2_1/c", "property": "spin–orbit splittings at the band edges", "method": {"name": "r²SCAN with spin–orbit coupling", "program": "dft", "known_error": "In our tests on 11 semiconductors with no atom heavier than tellurium, r²SCAN's split-off energies were typically 5% under the measured ones (in Carrier and Wei, arXiv:cond-mat/0403409), while its gaps are usually too narrow, and its spin splittings have had only one test against measurement (Sakano et al., arXiv:1205.3005)."}, "notes": ["The bands, and so the gap, were made self-consistent with spin–orbit coupling, with no atom moved.", "The crystal has an inversion, which with time reversal keeps every level twofold, so no band's spins are split.", "Coordinates of k are in the reciprocal axes of the conventional cell.", "The remaining notes are on the crystal's structure and ground state.", "The gap of a halide in r²SCAN is typically 25 to 35% too narrow, by our tests."], "structure": {"cell": {"a": 5.148, "b": 5.732, "c": 14.287, "beta": 109.79}, "sites": [["K", "4e", 0.1566, 0.1315, 0.1504], ["As", "4e", 0.4808, 0.1207, 0.418], ["O", "4e", 0.3111, 0.1112, 0.5088], ["F", "4e", 0.2455, 0.5789, 0.8367], ["F", "4e", 0.2845, 0.6585, 0.52], ["F", "4e", 0.2681, 0.157, 0.8481], ["F", "4e", 0.3426, 0.6116, 0.1684]], "relaxed_in": "r²SCAN", "starting_structure": "a measured one from the Crystallography Open Database"}, "values": {"r²SCAN_gap_without_the_coupling_eV": 5.0, "r²SCAN_gap_with_the_coupling_eV": 5.0, "valence_top_at": "near k = (0.5, 0, −0.04)", "conduction_bottom_at": "Γ", "valence_spin_splitting_meV": 0, "valence_spin_splitting_coefficient_α_eV_Å": 0, "conduction_spin_splitting_meV": 0, "conduction_spin_splitting_coefficient_α_eV_Å": 0}, "ground_state": {"method": "r²SCAN", "program": "dft", "energy_above_hull_meV_per_atom": 0, "magnetic_order": "none"}, "notes_on_the_results": {"notes": ["Without the coupling, neither edge is a threefold level that lies clear of the other bands, so no split-off energy is given."]}, "run_times": {"this_property": ["r²SCAN+SOC single point with band energies (28 atoms, 24 k-points, with a search for the band edges over many further k-points): 26 s on 16 vCPUs (AMD EPYC)."]}}